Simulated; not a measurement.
{"material": "amorphous SiO₂/largely crystalline HfO₂ with an oxide layer of 75% U and 25% Al", "family": "dipole layers between amorphous silica and largely crystalline hafnia", "design": {"dopant": "U", "codopant": "Al", "share": 25}, "added_cations_1e14_per_cm2": {"Al": 1.81, "U": 5.44}, "method": "Learned potentials made this structure. NEP89 quenched the two films, and PET-MAD relaxed them, and then, with every mass set to 25 u, melted the middle of the stack at 5000 K, held it at 3200 K for 4.5 ps, cooled it to 1400 K in 9 ps and then to 100 K, and relaxed it. r²SCAN at 500 eV (PAW, Γ point, dipole correction) then relaxed it for up to 12 steps, towards 0.12 eV/Å. Atoms tagged 0 stayed where the potentials put them, and those tagged 2 moved as one body. The undoped stacks' and crystalline oxides' values were calculated beforehand in the DFT code, with the same PAW files. A threshold shift is the vacuum step of a blank, which is the same stack with a layer of HfO₂, less this stack's.", "check_against_measurements": "This method missed its check: for six elements, differences between mean shifts were 0.32 V off, where 0.25 was allowed and predicting no change gives 0.44. That supports a large change's direction, and not its size. The other quantities are unchecked. Measured with Al alone, in other stacks: +40 mV for each 10¹⁴/cm² (Suarez-Segovia et al., IEEE Electron Device Letters), and +0.12 V for 0.56 nm of its oxide (Zheng et al., IEEE Transactions on Electron Devices, 2022). No measured shift was compared for U.", "limits": "There is no silicon channel, gate metal or fixed charge, and the layer was put at the interface by hand. The potentials have no explicit long-range electrostatics. PET-MAD's energies favour large dipoles more than r²SCAN's do, so it probably exaggerates differences between layers. The slab's free faces can set its gap. The melt's height is fixed by an assumed volume for each oxide, which the added thickness mostly repeats.", "note": "This is one small glass. Its step scatters from glass to glass by 0.6 to 1.2 V, depending on the layer, so only the mean of many is a prediction. A state's shares are as the DFT code divides it among the atoms, and another division would give other shares.", "zero_of_the_shifts": "The blank only adds HfO₂ to HfO₂, which should shift nothing, yet its vacuum step lies 0.26 ± 0.05 V from that of the stack with no layer, for an unknown cause. So the zero of these shifts is unsure by about that much, and those from the blank were mostly more negative than the measured ones. This layer's mean shift is negative from the blank and positive from the stack with no layer, so the calculation doesn't show which way it moves a threshold.", "threshold_shift_of_all_cells_V": {"mean": -0.113, "standard_error": 0.063, "cells": 118, "mean_from_the_stack_with_no_layer": 0.161}, "r2SCAN": {"vacuum_step_hafnia_less_silica_eV": -1.821, "slab_gap_eV": 1.2, "highest_filled_state_shares": {"O": 0.66, "Si": 0.01, "Hf": 0.0, "U": 0.32, "Al": 0.0}, "lowest_empty_state_shares": {"O": 0.09, "Si": 0.0, "Hf": 0.0, "U": 0.9, "Al": 0.0}, "threshold_shift_V": -0.033, "largest_force_left_eV_per_angstrom": 0.078, "dopants": {"Al": {"effective_coordination_number": 4.36, "oxygen_bond_angstrom": 1.805, "share_of_its_oxygens_on_Si": 0.5, "share_of_its_oxygens_on_Hf": 0.38}, "U": {"effective_coordination_number": 4.5, "oxygen_bond_angstrom": 2.0, "share_of_its_oxygens_on_Si": 0.23, "share_of_its_oxygens_on_Hf": 0.42}}, "Si_O_Si_bridges": 41, "oxygens_on_one_Si": 14, "O_O_bonds": 0}, "structure_from_the_learned_potentials": {"cell_angstrom": [10.5, 10.5, 30.0], "elements": "O O O O O O O O O O Si O O Si O Si O Si Si Si O O Si O Si Si O O O O O O O O O Si Si Si Si O O O O Si Si Si Si O O O O O O Si O Si Si Si O Si Si O O O Si O O O O O O O Hf O O Hf O O O Hf Hf O Hf O Hf Hf Hf Hf O Hf O O Hf O O O Hf Hf Hf O O O O O O O O O O O O Hf Hf O Hf Hf O O O Hf O O Hf O O O O O Hf O O O O O O Hf O O Hf O O O O Hf O O O O O U O O O O U O Al U O O U O U O Al O U O O O O O O", "tags": "00000010100110011001011100111000000101111111001101010010101110101011111111121122221111221121212211222221111222121122121111112121212212212211222211111111111111111111111111111", "positions_angstrom": [[5.554, 1.892, 6.186], [6.562, 4.452, 5.678], [10.26, 9.547, 7.623], [0.335, 1.472, 8.742], [4.855, 10.169, 7.55], [3.696, 0.195, 5.21], [9.455, 6.801, 13.369], [0.95, 10.071, 5.296], [5.17, 7.38, 17.028], [6.982, 8.707, 7.651], [5.445, 3.518, 6.48], [2.098, 1.082, 16.02], [4.985, 1.2, 10.899], [2.313, 3.588, 6.114], [0.058, 5.784, 7.889], [3.504, 7.14, 9.472], [5.062, 5.058, 12.649], [0.138, 5.9, 6.274], [1.889, 1.726, 8.346], [5.539, 10.253, 11.335], [4.656, 7.613, 8.455], [2.783, 8.483, 9.976], [4.486, 9.122, 14.11], [8.203, 3.885, 9.467], [2.177, 0.62, 5.67], [10.296, 10.442, 8.952], [9.456, 3.178, 11.657], [1.278, 8.354, 16.813], [8.828, 5.769, 11.106], [8.821, 9.131, 5.592], [3.919, 3.954, 6.022], [5.776, 3.847, 8.07], [0.394, 7.495, 5.924], [2.238, 0.575, 7.278], [6.264, 9.827, 5.41], [9.516, 1.985, 12.725], [7.304, 8.705, 6.038], [3.753, 2.242, 10.883], [0.903, 5.879, 9.238], [4.66, 9.664, 12.575], [8.796, 10.43, 9.628], [6.211, 5.419, 10.126], [3.99, 6.413, 10.814], [4.91, 5.122, 11.048], [7.601, 5.665, 6.12], [6.919, 4.729, 8.874], [8.542, 10.046, 11.204], [3.178, 2.361, 12.395], [7.612, 5.646, 7.742], [2.467, 6.062, 8.801], [9.173, 5.46, 5.673], [0.346, 2.061, 13.647], [2.057, 3.175, 7.661], [10.387, 9.056, 6.08], [0.715, 9.846, 10.111], [5.102, 0.3, 6.066], [8.53, 2.976, 19.99], [5.566, 8.991, 8.416], [0.378, 4.569, 10.043], [1.326, 8.488, 10.692], [9.334, 4.342, 10.555], [7.103, 7.134, 5.583], [5.23, 7.72, 14.346], [1.957, 2.213, 5.247], [8.455, 7.017, 12.075], [1.336, 4.87, 5.764], [5.653, 9.364, 9.975], [8.864, 8.473, 11.442], [4.262, 3.74, 10.509], [0.536, 7.191, 10.103], [2.761, 1.724, 9.703], [9.493, 0.527, 12.076], [3.284, 7.989, 16.545], [8.817, 2.347, 18.516], [10.44, 9.694, 14.44], [1.385, 7.178, 23.258], [4.429, 2.6, 16.043], [3.452, 1.398, 18.841], [8.384, 5.812, 24.734], [10.135, 4.513, 24.363], [4.887, 1.929, 23.261], [4.887, 5.809, 24.73], [3.176, 6.18, 20.696], [1.458, 9.641, 20.626], [1.956, 5.151, 17.964], [10.142, 5.945, 20.48], [6.633, 9.761, 24.36], [6.638, 4.516, 24.361], [0.207, 6.062, 18.426], [6.452, 0.245, 20.57], [6.633, 8.289, 22.968], [1.368, 6.45, 14.36], [1.384, 1.927, 23.262], [1.333, 6.925, 21.211], [1.384, 8.618, 24.783], [8.383, 0.56, 24.738], [3.879, 0.846, 16.791], [3.116, 0.317, 20.574], [10.133, 9.763, 24.361], [3.136, 3.038, 22.977], [10.135, 3.039, 22.975], [8.382, 8.618, 24.78], [4.888, 3.369, 24.787], [3.857, 4.181, 18.275], [4.987, 7.117, 21.071], [6.109, 6.204, 18.876], [6.856, 4.16, 16.902], [4.881, 0.56, 24.733], [10.135, 8.288, 22.971], [3.135, 8.29, 22.971], [6.97, 1.458, 16.195], [8.384, 7.177, 23.256], [5.102, 5.344, 17.146], [4.785, 1.702, 21.11], [4.884, 7.177, 23.256], [3.136, 4.513, 24.363], [2.021, 4.63, 19.998], [1.386, 5.808, 24.731], [9.864, 10.398, 18.894], [6.484, 5.483, 20.679], [3.193, 7.009, 18.898], [1.98, 1.962, 21.012], [5.235, 8.151, 18.987], [8.356, 1.728, 21.067], [8.386, 3.37, 24.788], [8.295, 6.484, 21.107], [10.132, 5.76, 22.775], [7.078, 10.407, 11.777], [8.385, 1.926, 23.263], [5.736, 2.681, 13.748], [1.384, 3.367, 24.79], [3.127, 0.511, 22.776], [4.725, 10.269, 15.257], [3.135, 5.762, 22.777], [10.13, 0.511, 22.778], [3.484, 3.123, 20.033], [4.884, 8.617, 24.784], [6.632, 0.511, 22.777], [10.045, 7.934, 17.592], [4.744, 9.63, 20.524], [1.382, 0.558, 24.735], [6.636, 5.761, 22.773], [6.638, 3.04, 22.974], [3.133, 9.764, 24.361], [3.914, 9.452, 17.834], [3.059, 5.961, 16.52], [5.144, 5.057, 15.123], [4.582, 4.576, 20.874], [9.816, 7.943, 19.667], [4.047, 3.374, 14.099], [7.141, 3.789, 20.02], [2.267, 3.798, 14.652], [6.839, 9.276, 19.07], [9.572, 6.938, 15.982], [0.714, 8.113, 14.276], [1.159, 3.456, 17.312], [5.972, 6.197, 13.781], [10.019, 9.685, 20.798], [6.939, 6.987, 12.51], [7.502, 5.24, 14.433], [8.194, 0.556, 17.688], [1.349, 8.468, 12.273], [7.414, 3.229, 15.306], [9.562, 1.504, 16.203], [9.159, 5.76, 14.783], [6.598, 1.222, 18.879], [0.648, 2.551, 15.608], [8.191, 9.589, 21.223], [9.702, 4.033, 20.331], [8.586, 9.304, 16.92], [2.938, 8.706, 14.634], [9.635, 4.118, 15.287], [8.248, 2.271, 13.751]]}, "structure_after_r2SCAN": {"cell_angstrom": [10.5, 10.5, 30.0], "elements": "O O O O O O O O O O Si O O Si O Si O Si Si Si O O Si O Si Si O O O O O O O O O Si Si Si Si O O O O Si Si Si Si O O O O O O Si O Si Si Si O Si Si O O O Si O O O O O O O Hf O O Hf O O O Hf Hf O Hf O Hf Hf Hf Hf O Hf O O Hf O O O Hf Hf Hf O O O O O O O O O O O O Hf Hf O Hf Hf O O O Hf O O Hf O O O O O Hf O O O O O O Hf O O Hf O O O O Hf O O O O O U O O O O U O Al U O O U O U O Al O U O O O O O O", "tags": "00000010100110011001011100111000000101111111001101010010101110101011111111121122221111221121212211222221111222121122121111112121212212212211222211111111111111111111111111111", "positions_angstrom": [[5.554, 1.892, 6.186], [6.562, 4.452, 5.678], [10.26, 9.547, 7.623], [0.335, 1.472, 8.742], [4.855, 10.169, 7.55], [3.696, 0.195, 5.21], [9.597, 6.766, 13.393], [0.95, 10.071, 5.296], [5.573, 7.438, 17.02], [6.982, 8.707, 7.651], [5.445, 3.518, 6.48], [2.487, 1.239, 16.017], [5.049, 1.211, 10.809], [2.313, 3.588, 6.114], [0.058, 5.784, 7.889], [3.505, 7.134, 9.466], [5.148, 5.104, 12.655], [0.138, 5.9, 6.274], [1.889, 1.726, 8.346], [5.659, 10.302, 11.275], [4.656, 7.613, 8.455], [2.799, 8.493, 9.933], [4.585, 9.142, 14.028], [8.189, 3.905, 9.533], [2.177, 0.62, 5.67], [10.296, 10.442, 8.952], [9.452, 3.269, 11.772], [1.655, 8.21, 16.755], [8.802, 5.828, 11.141], [8.821, 9.131, 5.592], [3.919, 3.954, 6.022], [5.776, 3.847, 8.07], [0.394, 7.495, 5.924], [2.238, 0.575, 7.278], [6.264, 9.827, 5.41], [9.634, 2.019, 12.764], [7.304, 8.705, 6.038], [3.805, 2.238, 10.855], [0.892, 5.887, 9.239], [4.822, 9.692, 12.538], [8.813, 10.427, 9.644], [6.208, 5.455, 10.113], [3.984, 6.431, 10.834], [4.925, 5.155, 11.046], [7.601, 5.665, 6.12], [6.919, 4.729, 8.874], [8.638, 10.096, 11.234], [3.329, 2.307, 12.42], [7.612, 5.646, 7.742], [2.466, 6.044, 8.827], [9.173, 5.46, 5.673], [0.512, 2.128, 13.641], [2.057, 3.175, 7.661], [10.387, 9.056, 6.08], [0.737, 9.867, 10.104], [5.102, 0.3, 6.066], [8.942, 3.04, 20.092], [5.566, 8.991, 8.416], [0.355, 4.602, 10.081], [1.348, 8.499, 10.65], [9.319, 4.391, 10.612], [7.103, 7.134, 5.583], [5.123, 7.639, 14.4], [1.957, 2.213, 5.247], [8.546, 7.068, 12.156], [1.336, 4.87, 5.764], [5.737, 9.351, 9.973], [8.934, 8.528, 11.531], [4.281, 3.76, 10.55], [0.527, 7.223, 10.066], [2.763, 1.748, 9.717], [9.622, 0.594, 12.051], [3.729, 8.055, 16.344], [9.24, 2.493, 18.571], [10.531, 9.624, 14.446], [1.779, 7.194, 23.337], [4.989, 2.469, 15.894], [3.852, 1.393, 18.862], [8.779, 5.829, 24.812], [10.529, 4.529, 24.441], [5.282, 1.945, 23.34], [5.282, 5.826, 24.809], [3.57, 6.162, 20.788], [1.856, 9.656, 20.772], [2.379, 5.236, 18.005], [10.531, 5.984, 20.56], [7.027, 9.778, 24.439], [7.032, 4.533, 24.44], [0.585, 6.045, 18.516], [6.818, 0.223, 20.645], [7.028, 8.306, 23.047], [1.642, 6.448, 14.303], [1.778, 1.944, 23.341], [1.721, 6.936, 21.28], [1.778, 8.634, 24.862], [8.777, 0.576, 24.816], [4.213, 0.853, 16.83], [3.49, 0.348, 20.654], [10.527, 9.78, 24.44], [3.53, 3.055, 23.055], [10.53, 3.056, 23.053], [8.776, 8.635, 24.859], [5.283, 3.386, 24.866], [4.223, 4.154, 18.234], [5.365, 7.129, 21.158], [6.442, 6.238, 18.923], [7.113, 4.155, 16.96], [5.276, 0.576, 24.811], [10.529, 8.305, 23.05], [3.529, 8.307, 23.049], [7.407, 1.448, 16.26], [8.779, 7.194, 23.334], [5.446, 5.413, 17.205], [5.179, 1.696, 21.167], [5.278, 7.194, 23.335], [3.53, 4.529, 24.442], [2.447, 4.633, 20.016], [1.78, 5.825, 24.81], [10.25, 10.672, 19.182], [6.871, 5.559, 20.739], [3.626, 6.935, 18.97], [2.401, 2.008, 21.052], [5.546, 8.179, 18.993], [8.754, 1.787, 21.152], [8.78, 3.386, 24.866], [8.696, 6.554, 21.163], [10.526, 5.777, 22.854], [7.172, 10.501, 11.766], [8.779, 1.943, 23.341], [5.962, 2.72, 13.499], [1.779, 3.383, 24.869], [3.522, 0.528, 22.855], [4.952, 10.095, 15.321], [3.529, 5.778, 22.855], [10.525, 0.527, 22.856], [3.897, 3.135, 20.04], [5.279, 8.634, 24.863], [7.026, 0.528, 22.855], [10.452, 7.814, 17.58], [5.084, 9.642, 20.552], [1.776, 0.575, 24.814], [7.031, 5.778, 22.852], [7.032, 3.056, 23.052], [3.528, 9.781, 24.44], [4.2, 9.443, 17.803], [3.458, 6.037, 16.544], [5.387, 4.98, 15.151], [4.988, 4.585, 20.891], [10.236, 8.046, 19.67], [4.302, 3.333, 14.032], [7.568, 3.874, 20.107], [2.548, 3.814, 14.644], [7.173, 9.267, 19.17], [9.793, 6.848, 16.027], [0.903, 8.084, 14.254], [1.499, 3.612, 17.212], [6.069, 6.182, 13.823], [10.419, 9.699, 20.918], [7.05, 7.09, 12.685], [7.664, 5.196, 14.431], [8.677, 0.659, 17.808], [1.417, 8.454, 12.226], [7.502, 3.207, 15.318], [10.088, 1.403, 16.343], [9.324, 5.72, 14.793], [7.061, 1.248, 18.981], [0.94, 2.64, 15.578], [8.592, 9.609, 21.316], [10.128, 4.07, 20.464], [9.129, 9.372, 17.148], [3.027, 8.887, 14.514], [9.787, 4.07, 15.299], [8.426, 2.154, 13.873]]}, "run_times": ["melt and quench of 2 cells with the learned potential PET-MAD, 64 runs (173 atoms): 2,999 to 6,741 s each on 4 vCPUs (AMD EPYC, Intel Xeon).", "r²SCAN relaxation, 126 runs (173 atoms): 633 to 6,068 s each on 16 vCPUs (AMD EPYC, Intel Xeon).", "HSE06 single point, 4 runs (173 atoms): 687 to 966 s each on 16 vCPUs (AMD EPYC, Intel Xeon)."]}